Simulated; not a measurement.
{"title": "Selective deposition: binding and first reactions of Ru(EtCp)₂ [bis(ethylcyclopentadienyl)ruthenium] on Ru(0001), with a full layer of H in fcc hollows", "notation": "A star marks what is bound to the surface. EtCp is ethylcyclopentadienyl.", "series": [{"series": "Selective deposition: Ru(EtCp)₂ [bis(ethylcyclopentadienyl)ruthenium] on each surface", "what_changes": "the surface"}, {"series": "Selective deposition: each precursor on Ru(0001), with a full layer of H in fcc hollows", "what_changes": "the precursor"}], "method": {"slab": "The slab was cut from the bulk crystal, with 4 atomic layers. The lowest 2 are held at the bulk's places. For this record DFT relaxed all but the 32 held atoms of the slab's 80 (Ru₆₄H₁₆), in a periodic cell of 10.79 by 10.79 Å at 120° (1.01 nm²) that is 30 Å high.", "dft": "Plane-wave PAW DFT, with a cutoff of 510 eV (around which the plane waves fade out), a 3×3 mesh of k-points shifted from Γ by 0.5 and 0.5 of a step, Gaussian smearing of 0.2 eV and a dipole correction. Each gas is one molecule in a box, at the same cutoff. Structures were converged on r²SCAN+rVV10's own forces, to 0.03 eV/Å unless a doubt says otherwise, by our optimiser, in which a learned potential only chooses the next point. Each energy is then a single point with a search for lower electronic states, magnetic ones included. The values in optB88-vdW, rev-vdW-DF2 and RPBE are such single points on r²SCAN+rVV10's structures, and not those methods' own minima or saddles. RPBE has no dispersion term, so can put a state that dispersion binds, as it does a large adsorbed molecule, far too high.", "search_for_poses": "Poses of the whole molecule were proposed by the learned potential PET-MAD-S 1.6.0 and another learned potential, from 240 starts and by brief heating. DFT relaxed 7 of the lowest. The bound state is the lowest that stayed whole, of those and of the reactions' own starts, and a lower one may exist.", "search_for_reactions": "The sorts of reaction were chosen by rule, from the molecule's groups and the face's sites. Each was searched with the potential PET-MAD (PET-MAD-S 1.6, learned from r²SCAN without spin), with D3(BJ) added, from many docked starts at a few sites of each kind and from the lowest poses, by climbing from half-made bonds and by driving them. DFT followed the likeliest paths of the likeliest sorts, going by their tops and by how firmly their products are held. A product is its own path's, and a lower one may lie at another site. A saddle has a negative curvature in DFT, and was followed down on both sides. No barrier was searched for between the gas, the bound state and a path's own start. A lower path, or another reaction altogether, may exist.", "warnings": "The optimiser's points go through the program's interface for dynamics, which can warn of a trajectory's energy whenever the search jumps to an unrelated structure. A real change of electronic state at a given structure shows against its single point, and is then listed as a doubt.", "states": "All of these are r²SCAN+rVV10's, unless a key names another method. An atom's number is its place in the cell, and a bonded neighbour is any atom within about 1.3 times the sum of the covalent radii, which at a saddle can be a mere contact. Energies count from the surface before the step, with any arriving gas far away. An imaginary wavenumber is from DFT's curvature along a direction that the optimiser's model gave, so its size is a lower limit. Where a molecule has no bound empty level, its LUMO is a state of its box. A d band's centre is taken from 10 eV below the Fermi level to 5 eV above. The dipole is the whole cell's, and is positive where its positive end is on top. Lists of vibrations hold the other atoms still, and so can give a smaller imaginary one. Positions are those of the molecule and the atoms that hold it, with the vacuum along +z."}, "known_errors": ["This method's transition states missed our check against measurements: r²SCAN+rVV10 put 18 of 19, mostly of small molecules on silicon and metals, lower against the gas than experiments do, and was off by 0.38 eV on average (76% of their mean size, or 3.7 decades in a rate at 250 °C), and rev-vdW-DF2 by 0.30 eV (59%). A second check judged r²SCAN+rVV10's mean errors by pass marks that we fixed beforehand. Its measurements are mostly of small molecules, and its desorptions mostly of weakly bound ones, near 200 K. The 55 free-energy barriers to desorption from metals were 22% off, mostly too high, which passes, but is no better than guessing one value for all (rev-vdW-DF2 was 30% off, mostly too low, and misses). Without Au and Ag r²SCAN+rVV10's error is 32%, which would miss. The 31 on bare oxides and graphite were 18% off, which passes (rev-vdW-DF2 was 29% off, and misses). The 20 prefactors of desorption were 1.5 decades off, mostly too high, which only just passes, but is no better than guessing one value for all. The 16 free-energy barriers to a first reaction on metals were 26% off, mostly too low, which misses (rev-vdW-DF2 was 26% off, mostly too low, and misses). The 14 free-energy barriers to a layer's decomposition on metals were 51% off, mostly too high, which misses, and is no better than guessing one value for all (rev-vdW-DF2 was 50% off, and misses). The worst was four times too high, in a perfect layer that left its fragments no free site, and 3 more layers gave no value. The 10 chances that a precursor reacts at a collision were 4.2 decades off, too high in 8, which misses, and is no better than guessing one value for all (rev-vdW-DF2 was 4.0 decades off, too high in 8, and misses). About half of those references are our estimates from the dose that saturates a face, whereas the calculation is for its best site. The 12 chances that H₂ or CH₄ reacts at a collision with a metal were 1.6 decades off, too high in 12, which passes (rev-vdW-DF2 was 1.0 decades off, too high in 10, and passes). The 43 full layers' densities were 27% off, which misses. On metals the outcome was right for 42 of 43 molecules that react on heating, and 18 of 27 that leave whole, which misses. Another 5 of its slowest cases hadn't ended. No rate was checked for a precursor of Mo, Ru or Hf, on a native oxide, or for any precursor on a layer.", "In r²SCAN+rVV10, 39 bound states moved by 0.02 eV on average (1% of the binding), and by 0.2 eV at most. The tops of 34 fastest reactions moved by 0.11 eV (11% of the barrier): four were lower by 0.1 to 0.5 eV, and three were higher, the worst by 0.8 and 1.2 eV. Once a slower reaction's top fell by 0.5 eV, which made it the fastest. Both searches share their potentials and their rules for sites, so they can miss the same path.", "Outside the rates, energies are electronic ones, extrapolated to no smearing, with no zero-point, thermal or entropy terms and no spin–orbit coupling. They hold for this slab and coverage, and the slab's size wasn't varied for this case.", "The face is one ideal slab, without steps, defects or impurities other than any that its description names, and it carries one such molecule in each cell.", "These are calculated steps on ideal slabs, and no forecast of whether or where a film grows, even where the methods agree. A rule that we built on such steps called 22 of 50 published cases of selective deposition rightly (44%), where always saying “no selectivity” gets 25."], "doubts": ["A ligand's leaving with one of the face's H wasn't among the sorts that were searched, and its top might be lower."], "binding": {"value": {"quantity": "adsorption energy, which is negative where it binds. With its sign turned it's the barrier to desorption, if none lies in the way of adsorption", "eV": {"r²SCAN+rVV10": -0.95, "optB88-vdW": -1.09, "rev-vdW-DF2": -0.84, "RPBE": 0.28}, "agreement": "The slab's 3 methods with dispersion agree on the sign, and span 0.25 eV, or 26% of r²SCAN+rVV10's value. RPBE, without dispersion, has the opposite sign to r²SCAN+rVV10."}, "relaxed_poses_above_the_lowest_in_r²SCAN+rVV10_eV": "0.00, 0.02, 0.04, 0.04, 0.06, 0.07, 0.13. These are the relaxations' own energies, before any search for a lower magnetic state.", "held_by": "no bond or hydrogen bond, going by distances", "shortest_distances_Å": {"its H to the face's Ru": 2.82}, "states": {"the surface alone": {"bonded_neighbours_Å": {"Ru52": "H71 1.87, H67 1.87, H72 1.87, 9 Ru at 2.62 to 2.70", "Ru54": "H69 1.87, H74 1.87, H73 1.87, 9 Ru at 2.62 to 2.70"}, "bader_charges_e": {"Ru52": 0.21, "Ru54": 0.21}, "work_function_eV": 5.07, "d_band_centres_from_the_fermi_level_eV": {"Ru52": -1.93, "Ru54": -1.93}, "dipole_e_Å": 0.05}, "the free molecule": {"bonded_neighbours_Å": {"Ru81": "10 C at 2.18 to 2.19", "H95": "C86 1.08", "H105": "C98 1.08"}, "bader_charges_e": {"Ru81": 0.66, "H95": 0.03, "H105": 0.04}, "homo_lumo_gap_eV": {"r²SCAN+rVV10": 4.27}}, "the bound molecule": {"bonded_neighbours_Å": {"Ru52": "H67 1.87, H71 1.88, H72 1.88, 9 Ru at 2.62 to 2.70", "Ru54": "H69 1.87, H74 1.87, H73 1.87, 9 Ru at 2.62 to 2.70", "Ru81": "10 C at 2.18 to 2.19", "H95": "C86 1.08", "H105": "C98 1.08"}, "bader_charges_e": {"Ru52": 0.2, "Ru54": 0.21, "Ru81": 0.69, "H95": 0.04, "H105": 0.05, "sum over the atoms from the gas": 0.06}, "work_function_eV": 4.51, "dipole_e_Å": 0.36}}, "vibrations": {"method": "r²SCAN+rVV10, harmonic, with imaginary wavenumbers written as negative", "moving_atoms": "C14H18Ru", "zero_point_energy_less_the_reactants_eV": -0.02, "wavenumbers_per_cm": [3227, 3226, 3215, 3214, 3206, 3204, 3201, 3197, 3091, 3088, 3085, 3080, 3045, 3042, 3010, 3007, 3005, 2999, 1498, 1498, 1481, 1480, 1477, 1476, 1470, 1462, 1416, 1415, 1401, 1390, 1389, 1386, 1383, 1369, 1331, 1323, 1281, 1277, 1243, 1240, 1229, 1225, 1073, 1071, 1065, 1057, 1053, 1051, 1048, 1047, 1030, 1023, 977, 974, 915, 906, 894, 885, 862, 846, 845, 836, 826, 824, 809, 801, 784, 778, 685, 675, 605, 605, 604, 596, 475, 472, 443, 403, 381, 361, 330, 326, 261, 247, 224, 221, 185, 144, 122, 97, 90, 62, 58, 50, 38, 28, 10, 9, 5]}, "positions_Å": "Ru52 -2.70 7.79 12.34; Ru54 -2.70 12.46 12.34; Ru81 -2.62 9.64 17.45; C82 -3.09 7.74 18.40; C83 -3.54 7.70 17.04; C84 -4.92 7.42 16.56; C85 -5.16 5.93 16.36; C86 -2.38 7.86 16.22; C87 -1.23 8.01 17.05; C88 -1.67 7.93 18.41; H89 -3.72 7.65 19.27; H90 -5.65 7.83 17.26; H91 -5.08 7.95 15.61; H92 -4.44 5.50 15.66; H93 -6.17 5.73 15.97; H94 -5.06 5.39 17.31; H95 -2.38 7.88 15.14; H96 -0.21 8.15 16.72; H97 -1.04 8.00 19.28; C98 -2.81 11.48 16.28; C99 -4.01 11.28 17.05; C100 -5.40 11.19 16.50; C101 -6.05 12.57 16.36; C102 -3.63 11.31 18.43; C103 -2.22 11.51 18.51; C104 -1.71 11.62 17.18; H105 -2.76 11.51 15.21; H106 -5.37 10.69 15.53; H107 -6.01 10.56 17.16; H108 -7.05 12.49 15.94; H109 -5.46 13.21 15.71; H110 -6.13 13.06 17.33; H111 -4.31 11.19 19.26; H112 -1.64 11.57 19.42; H113 -0.68 11.77 16.90"}, "reactions": [{"sort": "scission of one of its C–H bonds", "equation": "Ru(EtCp)₂ → C₁₄H₁₇Ru* + H*, by C–H scission", "reacting_bonds": {"where_the_path's_search_began": "at a C bonded to two C, one H and one Ru, over one Ru atom", "bonds_to_break": ["C103–H112"], "pairs_that_the_search_drew_together": ["H112–Ru63", "C103–Ru63"]}, "outcome": "One saddle was found on the path.", "values": [{"quantity": "barrier, from the bound molecule to the highest saddle", "eV": {"r²SCAN+rVV10": 1.69, "optB88-vdW": 1.84, "rev-vdW-DF2": 1.72, "RPBE": 2.17}, "agreement": "The slab's 3 methods with dispersion span 0.15 eV, or 9% of r²SCAN+rVV10's value."}, {"quantity": "energy of the highest saddle, from the reactants apart", "eV": {"r²SCAN+rVV10": 0.74, "optB88-vdW": 0.74, "rev-vdW-DF2": 0.88, "RPBE": 2.45}, "agreement": "The slab's 3 methods with dispersion agree on the sign, and span 0.14 eV, or 19% of r²SCAN+rVV10's value. RPBE, without dispersion, has the same sign as r²SCAN+rVV10."}, {"quantity": "reaction energy with all the products on the surface, from the reactants apart", "eV": {"r²SCAN+rVV10": 0.66, "optB88-vdW": 0.69, "rev-vdW-DF2": 0.82, "RPBE": 2.44}, "agreement": "The slab's 3 methods with dispersion agree on the sign, and span 0.16 eV, or 24% of r²SCAN+rVV10's value. RPBE, without dispersion, has the same sign as r²SCAN+rVV10."}], "states": [{"state": "the path's start", "is": "a minimum", "energy_eV": -0.89, "lengths_Å": {"C103–H112": 1.08, "H112–Ru63": 3.35, "C103–Ru63": 4.22}, "bonded_neighbours_Å": {"Ru63": "H67 1.86, H66 1.87, H78 1.87, 9 Ru at 2.62 to 2.70", "C103": "H112 1.08, C104 1.43, C102 1.43, Ru81 2.19", "H112": "C103 1.08"}, "bader_charges_e": {"Ru63": 0.21, "C103": -0.12, "H112": 0.05, "sum over the atoms from the gas": 0.06}, "work_function_eV": 4.4, "dipole_e_Å": 0.42}, {"state": "the saddle", "is": "a saddle", "energy_eV": 0.74, "lengths_Å": {"C103–H112": 1.84, "H112–Ru63": 1.62, "C103–Ru63": 2.11}, "imaginary_wavenumber_per_cm": 620, "bonded_neighbours_Å": {"Ru63": "H112 1.62, H66 1.79, H67 1.80, H78 1.81, C103 2.11, 9 Ru at 2.72 to 3.02", "C103": "C104 1.43, C102 1.43, Ru63 2.11, Ru81 2.21", "H112": "Ru63 1.62"}, "bader_charges_e": {"Ru63": 0.35, "C103": -0.24, "H112": 0.03, "sum over the atoms from the gas": -0.07}, "work_function_eV": 4.17, "dipole_e_Å": 0.55}, {"state": "the path's end", "is": "a minimum", "energy_eV": 0.66, "lengths_Å": {"C103–H112": 2.35, "H112–Ru63": 1.74, "C103–Ru63": 2.1}, "bonded_neighbours_Å": {"Ru63": "H112 1.74, H78 1.80, H66 1.82, H67 1.83, C103 2.10, 9 Ru at 2.74 to 2.96", "C103": "C104 1.44, C102 1.44, Ru63 2.10, Ru81 2.21", "H112": "Ru63 1.74, Ru51 1.86, Ru52 1.87"}, "bader_charges_e": {"Ru63": 0.4, "C103": -0.25, "H112": -0.11, "sum over the atoms from the gas": -0.24}, "work_function_eV": 4.23, "dipole_e_Å": 0.52, "other_bonds_since_the_reactants": "Ru51–H112 and Ru52–H112 formed"}], "vibrations_at_its_top": {"method": "r²SCAN+rVV10, harmonic, with imaginary wavenumbers written as negative", "moving_atoms": "C14H18Ru", "zero_point_energy_less_the_reactants_eV": -0.16, "wavenumbers_per_cm": [3225, 3221, 3212, 3208, 3204, 3199, 3193, 3104, 3094, 3093, 3088, 3031, 3030, 3022, 3014, 2992, 2983, 1678, 1504, 1497, 1491, 1488, 1481, 1479, 1468, 1465, 1415, 1401, 1396, 1389, 1383, 1378, 1366, 1340, 1332, 1297, 1282, 1278, 1245, 1227, 1218, 1196, 1093, 1088, 1079, 1072, 1066, 1064, 1053, 1046, 1030, 995, 987, 925, 916, 893, 874, 862, 855, 840, 837, 834, 822, 812, 789, 784, 641, 636, 618, 618, 580, 579, 554, 465, 453, 424, 400, 392, 385, 376, 348, 297, 272, 267, 236, 228, 182, 159, 138, 114, 106, 81, 69, 64, 50, 28, 24, 14, -602]}, "positions_Å": {"the saddle": "Ru63 6.78 5.47 12.82; Ru81 7.75 6.24 16.56; C82 9.20 7.86 16.13; C83 8.50 8.17 17.34; C84 7.71 9.41 17.62; C85 7.11 10.06 16.38; C86 8.78 7.12 18.27; C87 9.64 6.17 17.64; C88 9.90 6.63 16.31; H89 9.20 8.46 15.23; H90 6.93 9.17 18.35; H91 8.37 10.13 18.12; H92 7.88 10.42 15.70; H93 6.48 10.91 16.65; H94 6.49 9.34 15.82; H95 8.39 7.05 19.27; H96 10.03 5.26 18.08; H97 10.52 6.14 15.57; C98 6.47 4.58 17.09; C99 5.67 5.76 17.04; C100 4.83 6.32 18.16; C101 4.19 7.66 17.83; C102 5.74 6.26 15.71; C103 6.55 5.38 14.92; C104 7.02 4.34 15.79; H105 6.63 3.96 17.97; H106 4.04 5.59 18.38; H107 5.44 6.40 19.06; H108 3.50 7.57 16.99; H109 4.94 8.40 17.56; H110 3.62 8.04 18.68; H111 5.24 7.14 15.34; H112 7.86 6.11 13.85; H113 7.65 3.51 15.51", "the path's end": "Ru51 9.47 5.43 12.37; Ru52 8.09 7.82 12.36; Ru63 6.73 5.45 12.76; Ru81 7.74 6.21 16.50; C82 9.20 7.83 16.12; C83 8.49 8.13 17.33; C84 7.71 9.36 17.63; C85 7.09 10.02 16.40; C86 8.76 7.05 18.24; C87 9.62 6.11 17.60; C88 9.90 6.60 16.28; H89 9.21 8.46 15.24; H90 6.93 9.12 18.36; H91 8.37 10.08 18.13; H92 7.86 10.39 15.72; H93 6.47 10.88 16.68; H94 6.47 9.32 15.85; H95 8.37 6.97 19.24; H96 10.00 5.20 18.03; H97 10.52 6.12 15.54; C98 6.47 4.54 17.02; C99 5.66 5.72 16.99; C100 4.82 6.26 18.11; C101 4.19 7.62 17.81; C102 5.73 6.23 15.65; C103 6.55 5.37 14.85; C104 7.01 4.32 15.72; H105 6.63 3.92 17.89; H106 4.03 5.53 18.31; H107 5.42 6.31 19.02; H108 3.50 7.55 16.96; H109 4.95 8.36 17.55; H110 3.63 7.98 18.66; H111 5.22 7.11 15.30; H112 8.14 6.26 13.38; H113 7.65 3.50 15.43"}}, {"sort": "scission of its Ru–EtCp bond", "equation": "Ru(EtCp)₂ → Ru(EtCp)* + EtCp*", "reacting_bonds": {"where_the_path's_search_began": "with the molecule's Ru brought to a RuH₃ bonded to nine Ru, and its C to a RuH₃ bonded to nine Ru", "bonds_to_break": ["Ru81–C82", "Ru81–C83", "Ru81–C86", "Ru81–C87", "Ru81–C88"], "pairs_that_the_search_drew_together": ["Ru81–Ru56", "C82–Ru60"]}, "outcome": "Two saddles were found on the path.", "doubts": ["Some of these results are doubtful; see the notes after them."], "values": [{"quantity": "barrier, from the bound molecule to the highest saddle", "eV": {"r²SCAN+rVV10": 2.06, "optB88-vdW": 1.98, "rev-vdW-DF2": 2.07, "RPBE": 2.92}, "agreement": "The slab's 3 methods with dispersion span 0.09 eV, or 4% of r²SCAN+rVV10's value."}, {"quantity": "energy of the highest saddle, from the reactants apart", "eV": {"r²SCAN+rVV10": 1.11, "optB88-vdW": 0.88, "rev-vdW-DF2": 1.23, "RPBE": 3.2}, "agreement": "The slab's 3 methods with dispersion agree on the sign, and span 0.35 eV, or 32% of r²SCAN+rVV10's value. RPBE, without dispersion, has the same sign as r²SCAN+rVV10."}, {"quantity": "reaction energy with all the products on the surface, from the reactants apart", "eV": {"r²SCAN+rVV10": -0.07, "optB88-vdW": -0.2, "rev-vdW-DF2": 0.06, "RPBE": 2.29}, "agreement": "The slab's 3 methods with dispersion disagree on the sign, and span 0.26 eV, about a value near zero. RPBE, without dispersion, has the opposite sign to r²SCAN+rVV10."}], "notes": ["Where two minima follow each other on the path, the saddle between them wasn't located. They can differ in conformation or in bonding."], "states": [{"state": "saddle 1", "is": "a saddle", "energy_eV": 1.11, "lengths_Å": {"Ru81–C82": 3.45, "Ru81–C83": 3.07, "Ru81–C86": 2.24, "Ru81–C87": 2.19, "Ru81–C88": 3.0, "Ru81–Ru56": 3.73, "C82–Ru60": 3.31}, "imaginary_wavenumber_per_cm": 50, "bonded_neighbours_Å": {"Ru56": "H75 1.83, H71 1.85, H76 1.88, 9 Ru at 2.65 to 2.73", "Ru60": "H80 1.89, H75 1.90, H79 1.91, 9 Ru at 2.61 to 2.70", "Ru81": "C102 2.08, C103 2.12, C99 2.15, C87 2.19, C86 2.24, C98 2.25, C104 2.25", "C82": "H89 1.08, C88 1.39, C83 1.41", "C83": "C82 1.41, C86 1.42, C84 1.49", "C86": "H95 1.08, C83 1.42, C87 1.44, Ru81 2.24", "C87": "H96 1.08, C88 1.43, C86 1.44, Ru81 2.19", "C88": "H97 1.08, C82 1.39, C87 1.43"}, "bader_charges_e": {"Ru56": 0.19, "Ru60": 0.22, "Ru81": 0.67, "C82": -0.06, "C83": -0.04, "C86": -0.15, "C87": -0.14, "C88": -0.06, "sum over the atoms from the gas": 0.27}, "work_function_eV": 3.89, "dipole_e_Å": 0.7}, {"state": "the path's end", "is": "a minimum", "energy_eV": -0.07, "lengths_Å": {"Ru81–C82": 5.58, "Ru81–C83": 5.58, "Ru81–C86": 4.27, "Ru81–C87": 4.06, "Ru81–C88": 5.39, "Ru81–Ru56": 2.72, "C82–Ru60": 5.0}, "bonded_neighbours_Å": {"Ru56": "H75 1.77, H76 1.93, H71 2.00, 10 Ru at 2.60 to 2.77", "Ru60": "H75 1.84, H80 1.88, H79 1.91, 9 Ru at 2.58 to 2.77", "Ru81": "H76 1.75, H72 1.77, H71 1.80, C104 2.18, C103 2.18, C98 2.20, C102 2.22, C99 2.26, Ru53 2.71, Ru56 2.72, Ru52 2.73", "C82": "H89 1.08, C88 1.37, C83 1.45", "C83": "C86 1.37, C82 1.45, C84 1.49", "C86": "H95 1.08, C83 1.37, C87 1.46", "C87": "H96 1.08, C86 1.46, C88 1.46, Ru55 2.38", "C88": "H97 1.08, C82 1.37, C87 1.46"}, "bader_charges_e": {"Ru56": 0.16, "Ru60": 0.21, "Ru81": 0.48, "C82": -0.05, "C83": -0.03, "C86": -0.07, "C87": -0.14, "C88": -0.06, "sum over the atoms from the gas": 0.16}, "work_function_eV": 4.06, "dipole_e_Å": 0.61, "other_bonds_since_the_reactants": "Ru52–Ru81, Ru53–Ru81, Ru55–C87, H71–Ru81, H72–Ru81 and H76–Ru81 formed"}], "notes_on_the_results": {"doubts": ["In saddle 1 the molecule comes within 2.5 Å of its periodic image, so the values are those of a crowded layer.", "At saddle 1 none of the step's own bonds is clearly forming or breaking: each is either well beyond a bond's length or little changed by the unstable mode, in which Ru81 moves most. So it's either a very loose saddle or that of another motion on the way, such as a group's turning. Values that rest on it are this path's, and a better path may lie lower."]}}], "rates": {"about": "Rates are by transition-state theory, from each named method's energies on r²SCAN+rVV10's structures, with a value for each temperature. The spread is the range of the methods' logarithms. rev-vdW-DF2 and optB88-vdW are close kin, so their agreement shows little. Gases are ideal, with their translation, rigid rotation, symmetry number and spin. Calculated vibrations are r²SCAN+rVV10's harmonic ones, of the whole molecule and of the surface's light atoms that it engages. A small imaginary one counts as real, and any under 50 cm⁻¹ is raised to that. Estimated vibrations come from a rule of ours, which turns a gas's rigid motions into soft vibrations and is fitted to calculated ones, so their prefactors are only typical ones. On 919 calculated states, most of them outside that fit, it misses the free energy's thermal part by 12% on average (about 13-fold in a rate at 280 °C), and by far more with bulky ligands, so it's shifted to match a like calculated state where there is one. Every site is taken to cover 0.2 nm², to match the calculated one, to ignore its neighbours and to trap each molecule that strikes it while it's empty. Desorption follows from that by detailed balance. “At once” marks a constant over kT/h, about 10¹³ s⁻¹, where this theory fails and no spread is given. A reaction's rate is how fast an unreacted site is converted for good, if that were its only reaction. A product can fall back until its by-product leaves, or until a further step uses it up, which is assumed to take a second. Only the time that a site spends unreacted is counted, so a rate can exceed that step's. An H atom that splits off an arriving molecule on a metal is assumed not to return. The rate includes the wait for a molecule, so it can't exceed the collisions, and methods that all reach that limit may still differ on the barrier. Tunnelling, other conformers and a weakly bound molecule's free gliding are left out, so the spread isn't the whole error. These are single steps on an ideal face, and not rates of growth.", "celsius": [150, 250, 350, 450], "gas_pressure_Pa": 10, "log10_collisions_with_a_site_per_second": [4.2, 4.1, 4.1, 4.1], "the_whole_molecule": {"vibrations": "calculated", "entropy_of_adsorption_J_per_mol_K_at_250_C_and_1_bar": -172, "desorption": {"log10_prefactor_per_second_at_250_C": 16.9, "arrhenius_activation_energy_eV_at_250_C": {"r²SCAN+rVV10": 0.86, "rev-vdW-DF2": 0.75, "optB88-vdW": 1.0}, "log10_rate_constant_per_second": {"r²SCAN+rVV10": [6.6, 8.6, 9.9, 10.8], "rev-vdW-DF2": [8.0, 9.7, 10.8, 11.6], "optB88-vdW": [4.9, 7.2, 8.8, 9.9], "spread": [3.1, 2.5, 2.0, 1.7]}}, "log10_share_of_sites_taken_if_it_did_not_react": {"r²SCAN+rVV10": [-2.4, -4.5, -5.8, -6.8], "rev-vdW-DF2": [-3.8, -5.6, -6.7, -7.6], "optB88-vdW": [-0.8, -3.1, -4.7, -5.8], "spread": [3.0, 2.5, 2.0, 1.8]}}, "reactions": [{"equation": "Ru(EtCp)₂ → C₁₄H₁₇Ru* + H*, by C–H scission", "note": "By r²SCAN+rVV10 at 150 °C its H could return within a second, so its rate holds only if that H is carried off.", "vibrations": "calculated", "over_its_transition_state_from_the_bound_molecule": {"log10_prefactor_per_second_at_250_C": 12.1, "arrhenius_activation_energy_eV_at_250_C": {"r²SCAN+rVV10": 1.57, "rev-vdW-DF2": 1.6, "optB88-vdW": 1.71}, "log10_rate_constant_per_second": {"r²SCAN+rVV10": [-6.6, -3.0, -0.6, 1.2], "rev-vdW-DF2": [-6.9, -3.3, -0.8, 1.0], "optB88-vdW": [-8.3, -4.4, -1.7, 0.2], "spread": [1.7, 1.4, 1.1, 1.0]}}, "log10_reverse_rate_constant_per_second": {"r²SCAN+rVV10": [12.4, 12.6, 12.7, 12.8], "rev-vdW-DF2": [12.7, 12.8, 12.9, 13.0], "optB88-vdW": [12.8, 12.9, 13.0, 13.0], "spread": [0.4, 0.3, 0.3, 0.2]}, "log10_chance_that_a_colliding_molecule_reacts_before_it_leaves": {"r²SCAN+rVV10": [-13.3, -11.7, -10.6, -9.8], "rev-vdW-DF2": [-15.1, -13.2, -11.8, -10.9], "optB88-vdW": [-13.5, -11.9, -10.8, -9.9], "spread": [1.8, 1.5, 1.2, 1.1]}, "log10_rate_per_site_per_second_if_it_were_the_only_reaction": {"r²SCAN+rVV10": [-9.1, -7.6, -6.5, -5.7], "rev-vdW-DF2": [-10.9, -9.0, -7.7, -6.8], "optB88-vdW": [-9.3, -7.7, -6.7, -5.9], "spread": [1.8, 1.4, 1.2, 1.1]}}, {"equation": "Ru(EtCp)₂ → Ru(EtCp)* + EtCp*", "note": "By r²SCAN+rVV10 at 250 °C its product mostly falls back, so its rate rests on the assumed further step, and would be higher if that is quicker, as when its parts move apart on the metal or one of them desorbs.", "vibrations": "calculated and estimated", "over_its_transition_state_from_the_bound_molecule": {"log10_prefactor_per_second_at_250_C": 12.1, "log10_rate_constant_per_second": {"r²SCAN+rVV10": [-11.6, -7.1, -4.0, -1.7], "rev-vdW-DF2": [-11.7, -7.1, -4.0, -1.8], "optB88-vdW": [-10.6, -6.3, -3.3, -1.2], "spread": [1.1, 0.8, 0.7, 0.6]}}, "log10_rate_per_site_per_second_if_it_were_the_only_reaction": {"r²SCAN+rVV10": [-14.1, -13.4, -13.6, -13.6], "rev-vdW-DF2": [-15.5, -14.7, -14.6, -14.5], "optB88-vdW": [-11.9, -12.2, -12.5, -12.7], "spread": [3.6, 2.5, 2.1, 1.8]}}]}, "run_times": ["placing of the adsorbate's starts, by geometry alone: 7 s on 4 vCPUs (Intel Xeon).", "relaxations with a learned potential, and not DFT, 2 runs (113 atoms): 2 to 25 s each on one shared H100.", "anneals by molecular dynamics, and relaxations with a learned potential, and not DFT, 3 runs (113 atoms): 22 to 62 s each on one shared H100.", "search for poses with the learned potential PET-MAD-S 1.6.0 and D3 (113 atoms): 1,091 s on 16 vCPUs (Intel Xeon).", "r²SCAN+rVV10 relaxation, with the learned potential PET-MAD choosing the steps, 14 runs (80 to 113 atoms): 120 to 2,456 s each on 16 vCPUs (AMD EPYC, Intel Xeon).", "r²SCAN+rVV10 single point, with a search for lower electronic states, 18 runs (80 to 113 atoms): 548 to 2,897 s each on 16 vCPUs (AMD EPYC, Intel Xeon).", "r²SCAN+rVV10 relaxation of a molecule in the DFT code, with the learned potential PET-MAD choosing the steps (33 atoms): 253 s on 16 vCPUs (AMD EPYC).", "r²SCAN+rVV10 single point of a molecule in the DFT code, with a search for lower electronic states (33 atoms): 33 s on 16 vCPUs (AMD EPYC).", "search for the step's paths with the learned potential PET-MAD and D3(BJ), 2 runs (113 atoms): 1,971 to 8,214 s each on 16 vCPUs (AMD EPYC).", "r²SCAN+rVV10 search for saddles and their ends in the DFT code, with the learned potential PET-MAD choosing the steps, 2 runs (113 atoms): 2,738 to 4,914 s each on 32 vCPUs (AMD EPYC, Intel Xeon).", "rev-vdW-DF2 single point of a molecule in the DFT code, with a search for lower electronic states (33 atoms): 31 s on 16 vCPUs (Intel Xeon).", "optB88-vdW single point of a molecule in the DFT code, with a search for lower electronic states (33 atoms): 23 s on 16 vCPUs (AMD EPYC).", "RPBE single point of a molecule in the DFT code, with a search for lower electronic states (33 atoms): 12 s on 16 vCPUs (AMD EPYC).", "rev-vdW-DF2 single point, with a search for lower electronic states, 2 runs (80 to 113 atoms): 302 to 510 s each on 16 vCPUs (AMD EPYC).", "optB88-vdW single point, with a search for lower electronic states, 2 runs (80 to 113 atoms): 307 to 372 s each on 16 vCPUs (AMD EPYC).", "RPBE single point, with a search for lower electronic states, 2 runs (80 to 113 atoms): 247 to 373 s each on 16 vCPUs (AMD EPYC).", "rev-vdW-DF2 single points on 4 structures in the DFT code, with a search for lower electronic states (113 atoms): 1,631 s on 16 vCPUs (AMD EPYC).", "optB88-vdW single points on 4 structures in the DFT code, with a search for lower electronic states (113 atoms): 1,335 s on 16 vCPUs (AMD EPYC).", "RPBE single points on 4 structures in the DFT code, with a search for lower electronic states (113 atoms): 2,649 s on 16 vCPUs (Intel Xeon).", "rev-vdW-DF2 single points on 3 structures in the DFT code, with a search for lower electronic states (113 atoms): 1,521 s on 16 vCPUs (Intel Xeon).", "optB88-vdW single points on 3 structures in the DFT code, with a search for lower electronic states (113 atoms): 1,521 s on 16 vCPUs (AMD EPYC).", "RPBE single points on 3 structures in the DFT code, with a search for lower electronic states (113 atoms): 1,175 s on 16 vCPUs (AMD EPYC).", "r²SCAN+rVV10 force constants by finite differences in the DFT code, 10 runs (33 to 113 atoms): 1,744 to 11,242 s each on 16 vCPUs (AMD EPYC, Intel Xeon)."]}